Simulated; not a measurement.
{"formula": "Sm4O4Se3", "space_group": "Amm2", "property": "Seebeck coefficient against doping and temperature", "of": {"carriers": "holes"}, "method": {"name": "Boltzmann equation at a constant relaxation time, on HSE06's bands without spin–orbit coupling, as our own script fitted them to its levels and r²SCAN's", "program": "Our DFT code and BoltzTraP2 26.3.1", "known_error": "In our only tests with gaps over 1 eV in r²SCAN, on three oxides and TiCoSb, whose gaps reach 2.2 eV, it fell short of all 14 measured coefficients, typically by a third. Those tests were with spin–orbit coupling."}, "notes": ["BoltzTraP2 interpolated the bands from 700 k-points that symmetry leaves distinct, and misses further points near the edges by about 2 meV.", "Each mass is that of one parabolic band with as many holes and the same conductivity or Seebeck coefficient.", "While one sign of carrier conducts, the coefficient depends on how the relaxation time changes with energy, and not on its length. The second set of values has scattering in proportion to the density of states, which in doped crystals missed measurements by more, nearly always falling short, and sometimes had the wrong sign.", "The highest power factor is sought among the dopings of 10¹⁷ to 10²¹ per cm³ that give the coefficient the carriers' own sign, and leave the Fermi level within 0.5 eV of the gap.", "Doping only moves the Fermi level in the static crystal's bands, which is crude at 10²¹ per cm³. Phonon drag and polarons are left out, and whether the crystal can be so doped or so heated isn't calculated.", "The remaining notes are on the crystal's structure and ground state.", "Sm is calculated as trivalent, with its 4f electrons held in the core, so their moment and levels are left out. Its PAW file is pslibrary's, regenerated with an added f projector that was set by agreement with VASP.", "Sm's empty 4f level may really lie below the conduction band, and narrow the gap.", "The gap in r²SCAN is typically 20 to 30% too narrow, by our tests."], "caution": "Some of these results are doubtful; see the notes after them.", "values": {"net_doping_per_cm3": [1e+18, 1e+19, 1e+20, 1e+21], "seebeck_coefficient_microvolt_per_K": {"300 K": [616, 418, 223, 64], "600 K": [688, 490, 293, 106], "900 K": [724, 526, 328, 132]}, "seebeck_coefficient_with_scattering_by_density_of_states_microvolt_per_K": {"300 K": [586, 388, 196, 51], "600 K": [664, 466, 270, 98], "900 K": [708, 510, 313, 128]}, "seebeck_coefficient_by_axis_microvolt_per_K": {"a": {"300 K": [614, 416, 221, 63], "600 K": [686, 488, 290, 103], "900 K": [721, 522, 324, 128]}, "b": {"300 K": [650, 452, 254, 84], "600 K": [725, 527, 329, 141], "900 K": [766, 568, 370, 173]}, "c": {"300 K": [608, 411, 220, 71], "600 K": [690, 491, 295, 104], "900 K": [722, 524, 326, 126]}}, "conductivity_over_relaxation_time_1e18_per_ohm_m_s": {"300 K": [0.081, 0.81, 8.0, 72], "600 K": [0.075, 0.75, 7.4, 68], "900 K": [0.069, 0.69, 6.9, 64]}, "conductivity_over_relaxation_time_by_axis_1e18_per_ohm_m_s": {"a": {"300 K": [0.23, 2.3, 23, 200], "600 K": [0.21, 2.1, 21, 190], "900 K": [0.19, 1.9, 19, 170]}, "b": {"300 K": [0.011, 0.11, 1.2, 15], "600 K": [0.014, 0.14, 1.4, 16], "900 K": [0.015, 0.15, 1.5, 17]}, "c": {"300 K": [0.0019, 0.019, 0.18, 1.8], "600 K": [0.0017, 0.017, 0.17, 1.6], "900 K": [0.0016, 0.016, 0.16, 1.5]}}, "fermi_level_below_the_valence_band_top_eV": {"300 K": [-0.13, -0.07, 0.0, 0.13], "600 K": [-0.3, -0.18, -0.06, 0.12], "900 K": [-0.49, -0.31, -0.13, 0.1]}, "conductivity_mass_in_electron_masses": {"300 K": [0.35, 0.35, 0.35, 0.39], "600 K": [0.38, 0.38, 0.38, 0.41], "900 K": [0.41, 0.41, 0.41, 0.44]}, "seebeck_mass_in_electron_masses": {"300 K": [2.6, 2.6, 2.5, 2.2], "600 K": [2.3, 2.3, 2.2, 1.9], "900 K": [2.0, 2.0, 2.0, 1.7]}, "highest_power_factor_over_relaxation_time_1e10_W_per_m_K2_s": {"300 K": 44, "600 K": 91, "900 K": 120}, "doping_at_that_power_factor_per_cm3": {"300 K": 2e+20, "600 K": 5e+20, "900 K": 6e+20}, "seebeck_coefficient_at_that_power_factor_microvolt_per_K": {"300 K": 155, "600 K": 166, "900 K": 177}, "gap_of_these_bands_eV": 2.13}, "structure": {"cell": {"a": 8.408, "b": 3.945, "c": 12.737}, "sites": [["Sm", "2a", 0, 0, 0], ["Sm", "2b", 0.5, 0, 0.0168], ["Sm", "4c", 0.2369, 0, 0.6807], ["O", "2a", 0, 0, 0.5871], ["O", "2b", 0.5, 0, 0.6145], ["O", "4c", 0.2442, 0, 0.0854], ["Se", "2a", 0, 0, 0.3108], ["Se", "4c", 0.3531, 0, 0.3539]], "relaxed_in": "r²SCAN", "starting_structure": "a measured one from the Crystallography Open Database"}, "ground_state": {"method": "r²SCAN", "program": "our DFT code", "energy_above_hull_meV_per_atom": 0, "magnetic_order_without_4f_moments": "none"}, "notes_on_the_results": {"notes": ["The bands are r²SCAN's, corrected by a fit to HSE06's own levels at 51 k-points. Near the edges the fit misses a point that is left out of it by about 4 meV, on average.", "The bands have a gap of 2.13 eV, against a gap of 1.66 eV in r²SCAN. The 4f electrons of Sm are held in the core. That leaves out their moments, which would scatter the carriers, and their levels, which may lie in the gap and trap them.", "Within 0.3 eV of their top, the valence bands have maxima at the zone-boundary point k = (0.5, 0.5, 0.5) (one valley), at the zone-boundary point k = (0.5, 0, 0) (one valley, 0.02 eV lower) and at the zone-boundary point k = (0.5, 0, 0) (one valley, 0.13 eV lower). Here k is in the reciprocal axes of the conventional cell. Near the valence band's top the fit misses one of HSE06's own levels by 30 meV, so a valley there may be only the fit's, and the holes' masses and coefficients may be well off. Valleys with a barrier of under 15 meV between them count as one.", "These bands leave out spin–orbit coupling, which our DFT code can't give with the PAW files that we made to hold 4f in the core. It would change the coefficient wherever it splits or moves a band's edge. In VASP's r²SCAN, the bands have a gap of 1.64 eV with it, and a gap of 1.65 eV without.", "The values without an axis are for grains of all orientations side by side. It can conduct under 5% as well along b and along c as it does at best, so the coefficient there is of little use."]}, "run_times": {"this_property": ["Our DFT code, r²SCAN single point with band energies, 5 runs (11 atoms, 48 k-points): from 14 s (bands at 8 k-points) to 35 s (bands at 91 k-points) on 4 vCPUs (Intel Xeon), summing to 1.9 min.", "Our DFT code, r²SCAN single point with band energies, 4 runs (11 atoms, 48 k-points): from 12 s (bands at 122 k-points) to 32 s (bands at 182 k-points) on 16 vCPUs (Intel Xeon), summing to 72 s.", "Gaussian-process model of a hybrid's correction to the bands, 3 runs: 1 to 3 s each on 4 vCPUs, summing to 6 s.", "Our DFT code, HSE06 single point with band energies, 2 runs (11 atoms, 45 k-points, light settings): 3.9 min (bands at 22 k-points) and 6.4 min (bands at 17 k-points) on 16 vCPUs (Intel Xeon).", "BoltzTraP2, band interpolation and Boltzmann transport (11 atoms, 6 bands, 700 irreducible k-points): 39 s on 4 vCPUs (AMD EPYC).", "BoltzTraP2, band interpolation and search for valleys (11 atoms, 6 bands, 700 irreducible k-points): 31 s on 4 vCPUs (AMD EPYC).", "Together these used 3.3 vCPU-hours."]}}